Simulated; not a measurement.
{"formula": "MnPt3Ga2", "space_group": "C2/m", "property": "Bader charges", "method": {"name": "r²SCAN, with Bader's analysis of the density", "program": "our DFT code", "known_error": "In our tests on over 100 crystals, our DFT code's and VASP's mean charges of an element differed by 0.01 e in the median, and by about 0.3 e at most, in perchlorates, where our DFT code's match a calculation with all the electrons."}, "notes": ["Sites are numbered by element in the order of the structure's list, and are given only where an element's atoms differ by 0.05 e or more.", "A Bader charge is not an oxidation state: in a salt it's usually smaller, and in an alloy it also counts how the atoms share the space.", "Our own script averages the atoms' charges, and gives any maximum of the density on a bond between two like atoms of a non-metal or metalloid to those atoms.", "Electrons between the atoms, as in an electride, count as an atom's unless the density has a maximum there.", "The values leave out spin–orbit coupling.", "The remaining notes are on the crystal's structure and ground state.", "r²SCAN can give a metal moments that are too large, or that the real one lacks, and can choose the wrong order."], "structure": {"cell": {"a": 8.348, "b": 4.055, "c": 10.788, "beta": 104.26}, "sites": [["Mn", "4i", 0.3334, 0, 0.3322], ["Pt", "4i", 0.0057, 0, 0.7494], ["Pt", "4i", 0.3313, 0, 0.5837], ["Pt", "4i", 0.3523, 0, 0.0718], ["Ga", "2a", 0, 0, 0], ["Ga", "2c", 0, 0, 0.5], ["Ga", "4i", 0.3267, 0, 0.8243]], "relaxed_in": "r²SCAN", "starting_structure": "a calculated one from the Alexandria database"}, "values": {"mean_charges_e": {"Mn": 0.98, "Pt": -0.84, "Ga": 0.77}, "charges_of_unlike_sites_e": {"Pt1": -0.88, "Pt2": -0.85, "Pt3": -0.78, "Ga1": 0.86, "Ga2": 0.73, "Ga3": 0.74}, "mean_basin_volumes_Å3": {"Mn": 10.1, "Pt": 18.7, "Ga": 11.1}}, "ground_state": {"method": "r²SCAN", "program": "our DFT code", "energy_above_hull_meV_per_atom": 81, "magnetic_order": "antiferromagnetic"}, "repeats": [{"of": "Bader's analysis", "report": ["The program critic2 divided VASP's r²SCAN density of our DFT code's structure among the atoms by Bader's method.", "Bader charges, in e, as each element's mean: Mn +0.97, Pt −0.83 and Ga +0.76.", "Where an element's atoms differ, their charges by site are: Pt1 −0.87, Pt2 −0.84, Pt3 −0.77, Ga1 +0.85, Ga2 +0.72 and Ga3 +0.74."]}], "run_times": {"this_property": ["Our DFT code, r²SCAN single point with Bader charges (24 atoms, 288 k-points, spin-polarised): 1.8 min on 16 vCPUs (Intel Xeon)."]}}